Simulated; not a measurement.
{"formula": "Y2Fe14B", "space_group": "P4_2/mnm", "property": "a calculation that gave no result", "of": "relaxed structure and ground state", "method": {"name": "optB86b-vdW", "program": "VASP 6.6.1", "in_general": "The crystal is relaxed with density functional theory in VASP, a plane-wave PAW code, using optB86b-vdW, a nonlocal van der Waals functional, with spin. DFT starts from a learned potential's guess (PET-MAD or PET-OMat) where that lies near the starting structure, and from the starting structure too where the guess goes far. A few collinear magnetic orders are tried wherever a moment survives, and the relaxation keeps the starting symmetry unless such an order lowers it. All this is at 0 K, for perfectly ordered crystals, without zero-point energy, spin–orbit coupling or a Hubbard U. VASP gives the energies, forces and stresses, and our own optimiser moves the atoms and the cell, with the stress corrected for the finite cutoff."}, "notes": ["Its times may leave out other runs that it had begun."], "structure": {"relaxed_in": null, "starting_structure": "a measured one from the Crystallography Open Database", "before_relaxation": {"space_group": "P4_2/mnm", "cell": {"a": 8.758, "c": 12.005}, "sites": [["Y", "4f", 0.143, 0.143, 0], ["Y", "4g", 0.27, 0.73, 0], ["Fe", "4c", 0, 0.5, 0], ["Fe", "4e", 0, 0, 0.385], ["Fe", "8j", 0.182, 0.182, 0.254], ["Fe", "8j", 0.402, 0.402, 0.295], ["Fe", "16k", 0.037, 0.64, 0.176], ["Fe", "16k", 0.067, 0.724, 0.372], ["B", "4f", 0.377, 0.377, 0]]}}, "notes_on_the_results": {"notes": ["It was stopped before it finished."]}, "run_times": {"this_calculation": ["The learned potential PET-OMat, first guess at the structure, which DFT may not use (68 atoms): 11 s on 4 vCPUs (AMD EPYC).", "VASP, optB86b-vdW single point (68 atoms, 8 k-points, spin-polarised, light settings): 37 min on 32 vCPUs (Intel Xeon).", "The learned potential PET-OMat, finite-difference Hessian to precondition DFT's relaxation (68 atoms): 18 s on 4 vCPUs (AMD EPYC).", "VASP, optB86b-vdW relaxation, unfinished (68 atoms, 36 k-points, spin-polarised): 10 h on 32 vCPUs (Intel Xeon).", "Together these used 340 vCPU-hours."]}}